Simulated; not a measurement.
{"formula": "HfMn4Pt15", "space_group": "P4/mmm", "property": "relaxed structure and formation energy", "method": {"name": "r²SCAN", "program": "our DFT code", "known_error": "On magnetic metals in our tests, it missed measured formation enthalpies by 0.08 eV per atom and volumes by 2% on average. Its competing phases and elements may have used any of our builds. Put on one zero, their energies agreed within 0.13 meV per atom in nine of ten, but about one magnetic run in fifty ended in another state."}, "notes": ["A learned potential took the relaxation's first steps, and DFT finished it. No distortion of lower symmetry was looked for, except any that an order of spins or orbitals brings, so the crystal may be unstable against one.", "The values with spin–orbit coupling rest on a further run, with no atom moved and the spins started along c. All the others leave it out. In our tests on six compounds, our DFT code and VASP differed by 0.01 eV per atom on average in the coupling's effect on the formation energy.", "The hull is built from a list of measured and predicted phases of these elements, in the same method. Most of those were relaxed by a learned potential and then loosely by DFT, which in a few left the potential's cell as it was.", "In our tests the cohesive energies of 22 transition metals missed by 0.4 eV per atom on average, and a compound carries its elements' errors in proportion.", "The states at the Fermi level are averaged over about 0.1 eV.", "A label such as Mn1 counts that element's sites, in the structure's order.", "The formation energy is relative to hcp Hf, antiferromagnetic δ-Mn (lower in r²SCAN than its usual form) and fcc Pt.", "Our list of phases has no other structure of this formula, so none was compared.", "r²SCAN can give a metal moments that are too large, or that the real one lacks, and can choose the wrong order."], "structure": {"cell": {"a": 3.932, "c": 19.638}, "sites": [["Hf", "1a", 0, 0, 0], ["Mn", "2g", 0, 0, 0.2044], ["Mn", "2g", 0, 0, 0.401], ["Pt", "1c", 0.5, 0.5, 0], ["Pt", "2e", 0, 0.5, 0.5], ["Pt", "2h", 0.5, 0.5, 0.2025], ["Pt", "2h", 0.5, 0.5, 0.4011], ["Pt", "4i", 0, 0.5, 0.1027], ["Pt", "4i", 0, 0.5, 0.3022]], "relaxed_in": "r²SCAN", "before_relaxation": {"source": "a guess, made by putting other elements into another crystal's structure, and relaxing or resizing it with learned potentials", "space_group": "P4/mmm", "cell": {"a": 3.94, "c": 19.586}, "sites": [["Hf", "1a", 0, 0, 0], ["Mn", "2g", 0, 0, 0.2033], ["Mn", "2g", 0, 0, 0.4006], ["Pt", "1c", 0.5, 0.5, 0], ["Pt", "2e", 0, 0.5, 0.5], ["Pt", "2h", 0.5, 0.5, 0.2021], ["Pt", "2h", 0.5, 0.5, 0.4008], ["Pt", "4i", 0, 0.5, 0.1024], ["Pt", "4i", 0, 0.5, 0.3015]]}}, "values": {"formation_energy_eV_per_atom": -0.643, "energy_above_hull_meV_per_atom": 3, "cohesive_energy_eV_per_atom": 5.87, "band_gap_eV": 0.0, "states_at_fermi_level_per_eV_per_atom": 0.69, "unenhanced_sommerfeld_coefficient_mJ_per_K2_per_mol_of_atoms": 1.64, "density_g_per_cm3": 18.18, "volume_Å3_per_atom": 15.18, "magnetic_order": "ferromagnetic", "kind_of_order_is_decided_in_this_method": true, "net_moment_μB_per_formula_unit": 18.59, "formation_energy_with_spin_orbit_eV_per_atom": -0.619, "band_gap_with_spin_orbit_eV": 0.0, "states_at_fermi_level_with_spin_orbit_per_eV_per_atom": 0.73, "dimensions_of_bonding": 3, "is_polar": false, "nearest_neighbours_Å": {"Mn–Pt": 2.75, "Pt–Pt": 2.76, "Hf–Pt": 2.78}, "neighbours": {"Hf": "12 Pt (4 at 2.78 and 8 at 2.82 Å) [cuboctahedron]", "Mn1 and Mn2": "12 Pt at 2.75 to 2.80 Å [cuboctahedron]", "Pt1": "4 Hf at 2.78 Å and 8 Pt at 2.82 Å [cuboctahedron]", "Pt2, Pt3, Pt4 and Pt6": "8 Pt at 2.76 to 2.78 Å and 4 Mn at 2.75 to 2.78 Å [cuboctahedron]", "Pt5": "8 Pt (6 at 2.78 and 2 at 2.82 Å), 2 Mn at 2.80 Å and 2 Hf at 2.82 Å [cuboctahedron]"}, "shortest_distances_of_other_pairs_Å": {"Mn–Mn": 3.86, "Hf–Hf": 3.93}, "lowest_mixture_of_other_formulas": [{"formula": "MnPt3", "space_group": "Pm-3m", "share_of_atoms": 0.6, "formation_energy_eV_per_atom": -0.515, "structure_is_from": "the Materials Project"}, {"formula": "HfMnPt6", "space_group": "P4/mmm", "share_of_atoms": 0.4, "formation_energy_eV_per_atom": -0.844, "structure_is_from": "Alexandria"}], "energy_above_that_mixture_meV_per_atom": 3}, "notes_on_the_results": {"notes": ["The relaxed crystal is itself among the listed phases, one built by analogy with a form of HfMn₄Ni₁₅."]}, "run_times": {"relaxation_and_ground_state": ["The learned potential PET-OMat, first guess at the structure, which DFT may not use (20 atoms): 10 s on 4 vCPUs (AMD EPYC).", "Our DFT code, r²SCAN single point (20 atoms, 32 k-points, spin-polarised): 30 s on 4 vCPUs (Intel Xeon).", "Our DFT code, r²SCAN single point, 32 runs (spin-polarised): from 10 s (20 atoms, 196 k-points, light settings) to 3.7 min (40 atoms, 392 k-points) on 16 vCPUs, summing to 35 min.", "Our DFT code, r²SCAN relaxation (20 atoms, 128 k-points, spin-polarised, 4 steps): 21 s on 16 vCPUs (Intel Xeon).", "Our DFT code, r²SCAN single point with band energies (20 atoms, 784 k-points, bands at 96 k-points, spin-polarised): 3.2 min on 16 vCPUs (Intel Xeon).", "Our DFT code, r²SCAN single point with density of states (20 atoms, 98 k-points, 784-point k-mesh for the density of states, spin-polarised): 95 s on 16 vCPUs (Intel Xeon).", "Our DFT code, r²SCAN+SOC single point with density of states (20 atoms, 98 k-points, 784-point k-mesh for the density of states): 84 s on 16 vCPUs (AMD EPYC).", "Together these used 11 vCPU-hours."]}}